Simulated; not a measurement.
{"formula": "MgIr2", "space_group": "P6_3/mmc", "property": "Bader charges", "method": {"name": "r²SCAN, with Bader's analysis of the density", "program": "our DFT code", "known_error": "In our tests on over 100 crystals, our DFT code's and VASP's mean charges of an element differed by 0.01 e in the median, and by about 0.3 e at most, in perchlorates, where our DFT code's match a calculation with all the electrons."}, "notes": ["Sites are numbered by element in the order of the structure's list, and are given only where an element's atoms differ by 0.05 e or more.", "A Bader charge is not an oxidation state: in a salt it's usually smaller, and in an alloy it also counts how the atoms share the space.", "Our own script averages the atoms' charges, and gives any maximum of the density on a bond between two like atoms of a non-metal or metalloid to those atoms.", "Electrons between the atoms, as in an electride, count as an atom's unless the density has a maximum there.", "The values leave out spin–orbit coupling."], "structure": {"cell": {"a": 5.166, "c": 8.39}, "sites": [["Mg", "4f", "1/3", "2/3", 0.0695], ["Ir", "2a", 0, 0, 0], ["Ir", "6h", 0.828, 0.656, 0.25]], "relaxed_in": "r²SCAN", "starting_structure": "a measured one from the Crystallography Open Database"}, "values": {"mean_charges_e": {"Mg": 1.66, "Ir": -0.83}, "charges_of_unlike_sites_e": {"Ir1": -0.7, "Ir2": -0.88}, "mean_basin_volumes_Å3": {"Mg": 5.8, "Ir": 21.4}}, "ground_state": {"method": "r²SCAN", "program": "our DFT code", "energy_above_hull_meV_per_atom": 16, "magnetic_order": "none"}, "run_times": {"this_property": ["Our DFT code, r²SCAN single point with Bader charges (12 atoms, 600 k-points): 25 s on 4 vCPUs (AMD EPYC)."]}}